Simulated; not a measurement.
{"formula": "Ag2MgScF7", "space_group": "Imm2", "property": "spin–orbit splittings at the band edges", "method": {"name": "r²SCAN with spin–orbit coupling", "program": "dft", "known_error": "In our tests on 11 semiconductors with no atom heavier than tellurium, r²SCAN's split-off energies were typically 5% under the measured ones (in Carrier and Wei, arXiv:cond-mat/0403409), while its gaps are usually too narrow, and its spin splittings have had only one test against measurement (Sakano et al., arXiv:1205.3005)."}, "notes": ["The bands, and so the gap, were made self-consistent with spin–orbit coupling, with no atom moved.", "Coordinates of k are in the reciprocal axes of the conventional cell.", "The remaining notes are on the crystal's structure and ground state.", "r²SCAN puts Cu's and Ag's filled d levels too high, so such a compound's gap is typically 1 to 2 eV too narrow, and can close."], "values": {"r²SCAN_gap_without_the_coupling_eV": 2.51, "r²SCAN_gap_with_the_coupling_eV": 2.44, "valence_top_at": "zone-boundary point k = (0.5, 0, 0.5)", "conduction_bottom_at": "Γ", "valence_spin_splitting_meV": 0, "valence_spin_splitting_coefficient_α_eV_Å": "under 0.05", "conduction_spin_splitting_meV": 0, "conduction_spin_splitting_coefficient_α_eV_Å": "under 0.05"}, "structure": {"cell": {"a": 7.408, "b": 10.487, "c": 7.779}, "sites": [["Ag", "4c", 0.2431, 0, 0], ["Ag", "4d", 0, 0.2632, 0.2132], ["Mg", "4c", 0.2483, 0, 0.4644], ["Sc", "4d", 0, 0.2482, 0.7166], ["F", "2a", 0, 0, 0.3841], ["F", "2b", 0, 0.5, 0.0402], ["F", "4d", 0, 0.1535, 0.9452], ["F", "4d", 0, 0.349, 0.4921], ["F", "8e", 0.1983, 0.1325, 0.6393], ["F", "8e", 0.1995, 0.3674, 0.7884]], "relaxed_in": "r²SCAN", "starting_structure": "a calculated one from the Materials Cloud three-dimensional crystals database, as copied in the data set Massive Atomic Diversity"}, "ground_state": {"method": "r²SCAN", "program": "dft", "energy_above_hull_meV_per_atom": 8, "magnetic_order": "none"}, "notes_on_the_results": {"notes": ["Without the coupling, neither edge is a threefold level that lies clear of the other bands, so no split-off energy is given.", "Spins at the valence edge: the band's two branches lie within 1 meV of each other. Near the zone-boundary point k = (0.5, 0, 0.5) they have no splitting that is linear in k, or one with a coefficient under 0.05 eV Å.", "Spins at the conduction edge: the band's two branches lie within 1 meV of each other. Near Γ they have no splitting that is linear in k, or one with a coefficient under 0.05 eV Å."]}, "run_times": {"this_property": ["r²SCAN+SOC single point with band energies (22 atoms, 3×3×3 k-mesh, with a search for the band edges over many further k-points): 57 s on 16 vCPUs (AMD EPYC)."]}}